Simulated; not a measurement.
{"formula": "FrVBr3", "space_group": "P6_3/mmc", "property": "magnetocrystalline anisotropy and orbital moments", "method": {"name": "r²SCAN with spin–orbit coupling, in the projected form, by second variation, without the spins' canting", "program": "dft", "known_error": "On insulators with first-row d³ or high-spin d⁵ ions in our tests, it missed the measured anisotropy by up to 0.35 meV per magnetic atom. On eight of those in the DFT code, second variation missed by up to 0.13 meV, which was half of that crystal's measured value, and gave the wrong sign for one with a tiny anisotropy. r²SCAN has no unique form for spins that can tilt. On 60 random magnets with small cells, in the DFT code but with older PAW data and coarser k-meshes, the spin–orbit part in its multicollinear form, which we trust less, differed from the projected form's by a median of 21%, and had the other sign for 6."}, "notes": ["These values belong to the calculated collinear order, which may well not be the real one, and another order would have others.", "Spin–orbit coupling is added to the collinear state by second variation. In r²SCAN the spin moments within atomic spheres are V ±2.51 μB. This calculation leaves out the U, so its moments and gap differ from the ground state's. Without spin–orbit coupling, and on a rough k-mesh, the gap is about 2.5 eV.", "With so heavy an element, second variation can be a third off a self-consistent result.", "The anisotropy is for 0 K, and includes the dipolar energy. We haven't tested the orbital moments against measurements.", "The remaining notes are on the crystal's structure and ground state.", "Nearly all the compounds of Fr from which the hull is built are copies of like elements' compounds, so a missing competing phase is likelier than usual.", "In our tests on five chlorides and bromides, the gap in r²SCAN with a U was up to 1.5 eV too narrow.", "r²SCAN+U+rVV10 can choose the wrong magnetic order, or give one to a crystal that really has none."], "values": {"anisotropy_constant_MJ_per_m3": -0.088, "anisotropy_energy_meV_per_magnetic_atom": -0.087, "easy_plane_at_right_angles_to": "c", "direction_is_clear_of_the_known_error": false, "orbital_moments_μB": {"spins along c": {"V": -0.006}, "spins along a": {"V": -0.004}}}, "structure": {"cell": {"a": 7.62, "c": 6.328}, "sites": [["Fr", "2c", "1/3", "2/3", 0.25], ["V", "2a", 0, 0, 0], ["Br", "6h", 0.8392, 0.6784, 0.25]], "relaxed_in": "r²SCAN+U+rVV10 (U = 1 eV on V)", "starting_structure": "a guess, made by putting other elements into another crystal's structure, with its cell estimated from like compounds, by learned potentials and a fit to DFT's volumes"}, "ground_state": {"method": "r²SCAN+U+rVV10", "program": "dft", "energy_above_hull_meV_per_atom": 0, "magnetic_order": "antiferromagnetic"}, "notes_on_the_results": {"notes": ["In the calculated order, spins are opposed in all of the V–V pairs at 3.16 Å. The real crystal's pattern can be another.", "The spins come out lying in the plane at right angles to c. Along c they cost 0.087 meV per magnetic atom more, so K = −0.088 MJ/m³. In our tests on insulators semilocal functionals have missed by as much as this K, so which direction is easiest is in some doubt. The order has less symmetry than the crystal, and this is for the domain whose spins are reversed by the shortest step along [110] and kept by that along a.", "In meV per magnetic atom, the energy along a less that along c is made of −0.051 from spin–orbit coupling in second variation and −0.036 from the dipolar fields between the atoms (without a sample's shape). Half the change in each element's spin–orbit energy is Fr −0.002, V −0.006, Br −0.042. That splits what two elements cause together equally between them, and would add up to the first part if second order were exact.", "Orbital moments are means over a site's atoms, projected on orthogonalised (Löwdin) atomic orbitals, in second variation, and positive where parallel to the atom's spin.", "The dipolar part is summed over the spin density of the run without spin–orbit coupling. It leaves out each atom's field on itself, taking an atom to be all the points that lie nearest to it. With touching spheres as the atoms, it would be −0.038 meV per magnetic atom, in place of −0.036.", "In its projected form, r²SCAN sees the spin density only along the direction that is being tested, so a tilt of the spins away from that direction has no exchange field. Symmetry lets the spins cant when they lie along some of these directions. The projected form leaves out the energy of that canting, which can exceed the whole anisotropy, and reverse its sign. Second variation in the multicollinear form, which includes canting but can also give an ion a false anisotropy, above all one of spin ½, would make the whole energy along a less that along c −0.088 meV per magnetic atom, in place of −0.087.", "The finest k-mesh has 144 points, with a smearing of 0.05 eV. The directions are compared by their free energies at that smearing. The PAW data and the cutoff, of 429 eV, are the defaults of the DFT code."]}, "run_times": {"this_property": ["r²SCAN single point (20 atoms, 18 k-points, spin-polarised): 9 s on 8 vCPUs (Intel Xeon).", "NumPy and SciPy, dipolar sum over the spin density: 9 s on 8 vCPUs (Intel Xeon).", "r²SCAN single point with force-theorem magnetic anisotropy, continued from the converged state, 3 runs (20 atoms, 18 k-points, spin-polarised): from 47 s to 2.2 min (144-point k-mesh for the non-self-consistent bands) on 8 vCPUs (Intel Xeon), summing to 5.0 min.", "Together these used 42 vCPU-minutes."]}}